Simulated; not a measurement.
{"formula": "Li6CrCl8", "space_group": "I4/mmm", "property": "refractive index and optical absorption", "method": {"name": "r²SCAN+U by independent particles, moved to HSE06's gap, without excitons, local fields, phonons or spin–orbit coupling", "program": "dft", "known_error": "We have no test on magnets, and in our tests on 54 other crystals with direct gaps over 1.2 eV, it missed the refractive index measured below the gap by 3% on average."}, "notes": ["The onsets share the error of HSE06's gap. In our tests on 44 magnetic insulators of 3d metals, HSE06 missed the measured gap, mostly an edge of absorption, by 0.7 eV on average, and was usually too wide.", "Coordinates of k are in the reciprocal axes of the conventional cell.", "The remaining notes are on the crystal's structure and ground state.", "In our tests on five chlorides and bromides, the gap in r²SCAN with a U was up to 1.5 eV too narrow.", "r²SCAN+U can choose the wrong magnetic order, or give one to a crystal that really has none.", "With a U, an order of the d orbitals can distort a crystal far more than it really does."], "caution": "Some of these results are doubtful; see the notes after them.", "structure": {"cell": {"a": 7.184, "c": 10.532}, "sites": [["Li", "4c", 0, 0.5, 0], ["Li", "8f", 0.25, 0.25, 0.25], ["Cr", "2a", 0, 0, 0], ["Cl", "4d", 0, 0.5, 0.25], ["Cl", "4e", 0, 0, 0.2566], ["Cl", "8h", 0.2382, 0.2382, 0]], "relaxed_in": "r²SCAN+U (U = 1 eV on Cr)", "starting_structure": "a calculated one from the Alexandria database"}, "values": {"refractive_index_at_long_wavelengths": 1.7, "electronic_permittivity": 2.87, "refractive_index_at_589_nm": 1.72, "refractive_index_at_589_nm_by_polarisation": {"across c": 1.72, "along c": 1.71}, "birefringence_at_long_wavelengths": 0.015, "birefringence_at_589_nm": 0.013, "abbe_number": 37, "onset_of_direct_absorption_at_1_per_μm_eV": 3.06, "onset_above_band_gap_eV": 0.13, "onset_of_direct_absorption_at_10_per_μm_eV": 6.87, "direct_absorption_at_589_nm_per_μm": 0, "efficiency_of_an_ideal_solar_cell_0.5_μm_thick_by_direct_absorption_percent": 2.1}, "ground_state": {"method": "r²SCAN+U", "program": "dft", "energy_above_hull_meV_per_atom": 8, "magnetic_order": "ferromagnetic"}, "notes_on_the_results": {"notes": ["Every transition is moved up by 1.71 eV, which makes the least direct gap 3.06 eV, as in HSE06. The band gap in HSE06 is 2.93 eV, and without phonons nothing is absorbed between the two.", "The transition across r²SCAN+U's least direct gap, at the zone-boundary point k = (0.5, 0.5, 0.5), is weak: its Kane energy 2|p|²/m is 0.10 eV, as a mean over polarisations (0.00 across c and 0.29 along c). No transition at that point up to 3.0 eV higher has a mean Kane energy of 1 eV.", "Some polarisation reaches 1 per μm at 3.06 eV, and at 3.14 eV all of them do, a spread of 0.08 eV. By axis, it is first reached at 3.14 eV across c and 3.06 eV along c.", "Up to 10 eV, the mean ε₂, smoothed by 0.1 eV, has peaks of 0.28 at 3.2 eV and 0.75 at 7.1 eV.", "Sunlight (AM1.5G) offers 2.3 mA/cm² above the band gap of 2.93 eV, of which a film 500 nm thick on a mirror, with no reflection at its front, absorbs 0.9 by direct transitions. With only the radiative loss of a perfect absorber with that gap, a film's efficiency would be 2.1%. That is as uncertain as the absorption near the edge.", "The shift exceeds the gap that it corrects, so the strength of the absorption near the edge is uncertain. Where that absorption is strong, the index is uncertain too, even at long wavelengths. In a magnet one shift for all transitions is crude, and those within an ion's own shell, which colour many such crystals, are missing.", "The remaining notes are on the crystal's structure and ground state.", "The crystal's relaxation began in space group Fm-3m with 15 atoms in the primitive cell, and didn't keep that symmetry.", "The spins lie 7.2 Å or more apart and hardly couple, so they would be paramagnetic at all but the lowest temperatures."]}, "run_times": {"this_property": ["HSE06 single point with band energies (15 atoms, 3×3×3 k-mesh, bands at 4 k-points, spin-polarised): 26 s on 16 vCPUs (Intel Xeon).", "r²SCAN+U single point with independent-particle optics (15 atoms, 256 k-points, 128-point k-mesh for the optics, 105 bands, k·p interpolation between the k-points, spin-polarised): 33 s on 16 vCPUs (Intel Xeon).", "r²SCAN+U single point with independent-particle optics (15 atoms, 256 k-points, 1 k-point for the optics, 26 empty bands, spin-polarised): 38 s on 16 vCPUs (Intel Xeon).", "Together these used 26 vCPU-minutes."]}}